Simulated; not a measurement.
{"formula": "InTiVCl6", "space_group": "C2/c", "property": "effective masses", "method": {"name": "r²SCAN+U+rVV10 without spin–orbit coupling or phonons, as the bare bands' conductivity masses, averaged over each edge's carriers at 300 K", "program": "The DFT code and BoltzTraP2 26.3.1"}, "notes": ["A carrier's mass is the harmonic mean over directions.", "The distance to the next band is the least at one k-point, among the states within 0.1 eV of the edge.", "Spin–orbit coupling on its heavy atoms can change the masses markedly.", "The moments are held in their order, which a real crystal may have lost at 300 K. Another order, even of nearly the same energy, can halve or double a heavy mass.", "Values are capped at 50 mₑ. A heavier mass is only rough, and the interpolation's noise can make it far too light.", "These masses can depend strongly on the U, and with the same U two codes differed by a quarter in one of our tests. Real carriers in such a crystal may hop as small polarons, which are left out.", "The remaining notes are on the crystal's structure and ground state.", "The crystal's structure is within 0.1 Å of space group P-31c.", "In our tests on five chlorides and bromides, the gap in r²SCAN with a U was up to 1.5 eV too narrow.", "r²SCAN+U+rVV10 can choose the wrong magnetic order, or give one to a crystal that really has none.", "With a U, an order of the d orbitals can distort a crystal far more than it really does."], "caution": "Some of these results are doubtful; see the notes after them.", "structure": {"cell": {"a": 6.389, "b": 11.056, "c": 13.727, "beta": 90.06}, "sites": [["In", "4a", 0, 0, 0], ["Ti", "4e", 0, 0.3349, 0.25], ["V", "4e", 0, 0.6691, 0.25], ["Cl", "8f", 0.1327, 0.4991, 0.3516], ["Cl", "8f", 0.1787, 0.1869, 0.3513], ["Cl", "8f", 0.1879, 0.1823, 0.8532]], "relaxed_in": "r²SCAN+U+rVV10 (U = 1.4 eV on Ti and 1 eV on V)", "starting_structure": "a calculated one from the Alexandria database"}, "values": {"electron_mass_mₑ": 15, "electron_masses_by_direction_mₑ": {"at 2° from [101]": 6.2, "at 27° from a": 27, "along b": "over 50"}, "electron_density_of_states_mass_mₑ": 10, "effective_density_of_conduction_states_at_300_K_per_cm3": 8e+20, "distance_to_the_next_conduction_band_of_its_spin_eV": 0.0, "hole_mass_mₑ": 10, "hole_masses_by_direction_mₑ": {"at 3° from [101]": 4.3, "at 22° from a": 20, "along b": "over 50"}, "hole_density_of_states_mass_mₑ": 7.6, "effective_density_of_valence_states_at_300_K_per_cm3": 5.3e+20, "distance_to_the_next_valence_band_of_its_spin_eV": 0.0}, "ground_state": {"method": "r²SCAN+U+rVV10", "program": "dft", "energy_above_hull_meV_per_atom": 23, "magnetic_order": "antiferromagnetic"}, "notes_on_the_results": {"notes": ["Electrons: 6.18 mₑ at 2° from [101], 26.7 at 27° from a and 290 along b, with a harmonic mean of 14.8. Their density-of-states mass, with all bands and valleys, is 10.0 mₑ. At the edge's own wavevector, the next band of its spin lies 0.09 eV higher. Among the states within 0.1 eV of the edge, that vertical distance falls to zero.", "Holes: 4.28 mₑ at 3° from [101], 20.5 at 22° from a and 120 along b, with a harmonic mean of 10.3. Their density-of-states mass, with all bands and valleys, is 7.63 mₑ. At the edge's own wavevector, the next band of its spin lies 0.11 eV lower. Among the states within 0.1 eV of the edge, that vertical distance falls to zero.", "The gap of these bands, 1.19 eV, is well under HSE06's, 2.15, but HSE06 can overstate the gaps of such compounds, so either may be the nearer.", "The magnetic cell is twice as large as the crystal's primitive cell. That folds the bands, so the next band can be the same one, brought from another wavevector.", "The remaining notes are on the crystal's structure and ground state.", "The crystal's relaxation began in space group P-31c with 18 atoms in the primitive cell, and didn't keep that symmetry."], "on_the_method": {"known_error": "We have no test on magnets or on bands as narrow as its electrons' and holes', whose masses depend strongly on the functional and the U, and whose real carriers often hop as small polarons."}}, "run_times": {"this_property": ["r²SCAN+U+rVV10 single point with band energies, 5 runs (36 atoms, 48 k-points, spin-polarised): from 30 s (bands at 22 k-points) to 5.7 min (bands at 320 k-points) on 16 vCPUs, summing to 16 min.", "BoltzTraP2, band interpolation and Boltzmann transport (36 atoms, 20 bands, 245 irreducible k-points): 5 s on 4 vCPUs (AMD EPYC).", "Together these used 4.3 vCPU-hours."]}}